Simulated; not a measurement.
{"formula": "AgAlP2S6", "space_group": "Fdd2", "property": "electric field gradients and quadrupole couplings", "method": {"name": "r²SCAN", "program": "dft", "known_error": "In our tests on 74 crystals, 83 quadrupole couplings of various elements lay typically 10% from the measured ones, and within 25% four times in five, though small ones can be far off."}, "notes": ["The gradients are for atoms at rest. Vzz is the tensor's principal value of largest size. A coupling is the size of eQVzz/h, for the isotope's tabulated quadrupole moment Q (Stone, IAEA, INDC(NDS)-0833, 2021). A site's number counts its element's sites in the structure's order.", "The remaining notes are on the crystal's structure and ground state.", "r²SCAN puts Cu's and Ag's filled d levels too high, so such a compound's gap is typically 0.6 to 1.1 eV too narrow, and can close."], "structure": {"cell": {"a": 7.941, "b": 10.835, "c": 20.786}, "sites": [["Ag", "8a", 0, 0, 0], ["Al", "8a", 0, 0, 0.3304], ["P", "16b", 0.1132, 0.4408, 0.671], ["S", "16b", 0.0054, 0.2762, 0.8421], ["S", "16b", 0.0205, 0.2442, 0.5043], ["S", "16b", 0.0297, 0.265, 0.6643]], "relaxed_in": "r²SCAN", "starting_structure": "a guess, made by putting other elements into another crystal's structure, and relaxing or resizing it with learned potentials"}, "values": {"sites": {"Ag": {"Vzz_1e21_V_per_m2": -2.82, "asymmetry": 0.35}, "Al": {"Vzz_1e21_V_per_m2": -0.25, "asymmetry": 0.19, "Vzz_axis": "at 62° to its shortest bond (to S)", "isotope": "27Al", "quadrupole_coupling_size_MHz": 0.877, "highest_NQR_line_MHz": 0.261}, "P": {"Vzz_1e21_V_per_m2": -0.8, "asymmetry": 0.6}, "S1": {"Vzz_1e21_V_per_m2": 17.7, "asymmetry": 0.32, "isotope": "33S", "quadrupole_coupling_size_MHz": 29.7, "highest_NQR_line_MHz": 15.1}, "S2": {"Vzz_1e21_V_per_m2": 17.1, "asymmetry": 0.34, "isotope": "33S", "quadrupole_coupling_size_MHz": 28.7, "highest_NQR_line_MHz": 14.6}, "S3": {"Vzz_1e21_V_per_m2": 17.8, "asymmetry": 0.63, "isotope": "33S", "quadrupole_coupling_size_MHz": 29.9, "highest_NQR_line_MHz": 15.9}}}, "ground_state": {"method": "r²SCAN", "program": "dft", "energy_above_hull_meV_per_atom": 0, "magnetic_order": "none"}, "notes_on_the_results": {"notes": ["By Löwdin's projections, Al's p orbital along the axis of Vzz holds 0.56 electrons, and the two across it 0.56 each on average. These counts move charge from anions to cations, so they compare only between sites with like neighbours, and to about 0.03 electron. In our tests an imbalance of under 0.2 electron followed the gradient poorly."]}, "run_times": {"this_property": ["r²SCAN single point with electric field gradients (20 atoms, 96 k-points): 35 s on 4 vCPUs (AMD EPYC).", "r²SCAN single point (20 atoms, 96 k-points): 45 s on 4 vCPUs (AMD EPYC).", "Together these used 5.3 vCPU-minutes."]}}